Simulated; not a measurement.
{"formula": "VFePd4", "space_group": "Pmmm", "property": "magnetic ground state among collinear orders", "method": {"name": "r²SCAN", "program": "dft", "known_error": "On metals of V to Ni other than oxides and halides in our tests, it told rightly whether a magnet has a net moment or is an antiferromagnet in 82 of 96, made strong magnets' net moments 14% too large on average, and gave moments to 13 of 22 that have no magnetic order. Its competing phases and elements may have used any of our builds. Put on one zero, their energies agreed within 0.13 meV per atom in nine of ten, but about one magnetic run in fifty ended in another state."}, "notes": ["The moments are spins alone, and a site's is that within a sphere whose radius is about 0.4 of its atom's shortest bond.", "A label such as Pd1 counts that element's sites, in the structure's order.", "Moments that are too large can reverse the polarisation's sign, as they do in iron.", "r²SCAN puts the magnetic metals Cr, Fe and Co too low in energy beside many of their compounds, so one that has been made can seem unstable, most of all where that element is among its competing phases.", "In our tests r²SCAN made most magnetic metals' net moments too large, a few by over half. A weak moment can be several times too large, and even a large one may not be real."], "caution": "Some of these results are doubtful; see the notes after them.", "structure": {"cell": {"a": 2.791, "b": 3.7, "c": 8.309}, "sites": [["V", "1a", 0, 0, 0], ["Fe", "1h", 0.5, 0.5, 0.5], ["Pd", "2q", 0, 0, 0.3384], ["Pd", "2t", 0.5, 0.5, 0.1612]], "relaxed_in": "r²SCAN", "starting_structure": "a calculated one from the Open Quantum Materials Database"}, "values": {"magnetic_order": "ferrimagnetic", "kind_of_order_is_decided_in_this_method": true, "net_moment_μB_per_formula_unit": 2.16, "magnetisation_T": 0.29, "site_moments_μB": {"V": -1.48, "Fe": 3.42, "Pd1": 0.25, "Pd2": 0.04}, "spin_polarisation_at_fermi_level_percent": -42, "list_of_orders": [{"order": "the ground state's order (spins opposed in none of the V–V pairs at 2.79 Å, none of the Fe–Fe pairs at 2.79 Å, none of the V–V pairs at 3.70 Å and all of the Fe–V pairs at 4.76 Å)", "energy_meV_per_magnetic_atom": 0}, {"order": "spins opposed in none of the V–V pairs at 2.79 Å, none of the Fe–Fe pairs at 2.79 Å, none of the V–V pairs at 3.70 Å and half of the Fe–V pairs at 4.76 Å", "energy_meV_per_magnetic_atom": 41}, {"order": "spins opposed in half of the V–V pairs at 2.79 Å, half of the Fe–Fe pairs at 2.79 Å, none of the V–V pairs at 3.70 Å and 3/4 of the Fe–V pairs at 4.76 Å", "energy_meV_per_magnetic_atom": 53}, {"order": "spins opposed in all of the V–V pairs at 2.79 Å, all of the Fe–Fe pairs at 2.79 Å, none of the V–V pairs at 3.70 Å and half of the Fe–V pairs at 4.76 Å", "energy_meV_per_magnetic_atom": 89}]}, "ground_state": {"method": "r²SCAN", "program": "dft", "energy_above_hull_meV_per_atom": 32}, "notes_on_the_results": {"notes": ["By their coarse meshes of k-points, the list's energies can be several meV off.", "The polarisation is averaged over about 0.1 eV, and is negative since it favours the minority spin.", "Spins are parallel out to 4.63 Å, and opposed in all of the Fe–V pairs at 4.76 Å and in none of the Fe–Fe pairs at 5.58 Å.", "This is the lowest state found from nine collinear starts. The list's distances and energies, per V or Fe atom, are from rougher runs with fewer k-points, on the structure relaxed from parallel spins. Some spins of a parallel start turned over by themselves, so there is no relaxed parallel state to compare with. The list leaves out further states, from +90 up."]}}